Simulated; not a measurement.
{"formula": "Mg2FeTaO6", "space_group": "P2_1/m", "property": "effective masses", "method": {"name": "r²SCAN+U without spin–orbit coupling or phonons, as the bare bands' conductivity masses, averaged over each edge's carriers at 300 K", "program": "The DFT code and BoltzTraP2 26.3.1"}, "notes": ["A carrier's mass is the harmonic mean over directions.", "The distance to the next band is the least at one k-point, among the states within 0.1 eV of the edge.", "The moments are held in their order, which a real crystal may have lost at 300 K. Another order, even of nearly the same energy, can halve or double a heavy mass.", "These masses can depend strongly on the U, and with the same U two codes differed by a quarter in one of our tests. Real carriers in such a crystal may hop as small polarons, which are left out.", "The remaining notes are on the crystal's structure and ground state.", "In our tests on oxides, the gap in r²SCAN with a U missed measured ones by 0.5 eV on average, and was about as often too wide as too narrow.", "r²SCAN+U can choose the wrong magnetic order, or give one to a crystal that really has none."], "caution": "Some of these results are doubtful; see the notes after them.", "values": {"electron_mass_mₑ": 14, "electron_masses_by_direction_mₑ": {"at 18° from a": 6.6, "at 18° from the normal to the ab plane": 22, "along b": 42}, "electron_density_of_states_mass_mₑ": 9.7, "effective_density_of_conduction_states_at_300_K_per_cm3": 7.6e+20, "distance_to_the_next_conduction_band_of_its_spin_eV": 0.0, "hole_mass_mₑ": 4.5, "hole_masses_by_direction_mₑ": {"along b": 2.7, "at 17° from a": 4.7, "at 17° from the normal to the ab plane": 14}, "hole_density_of_states_mass_mₑ": 6.4, "effective_density_of_valence_states_at_300_K_per_cm3": 4.1e+20, "distance_to_the_next_valence_band_of_its_spin_eV": 0.0}, "structure": {"cell": {"a": 5.144, "b": 7.525, "c": 5.356, "beta": 90.27}, "sites": [["Mg", "2e", 0.0113, 0.25, 0.4338], ["Mg", "2e", 0.5022, 0.25, 0.9603], ["Fe", "2a", 0, 0, 0], ["Ta", "2d", 0.5, 0, 0.5], ["O", "2e", 0.6319, 0.25, 0.5634], ["O", "2e", 0.8759, 0.25, 0.0689], ["O", "4f", 0.1824, 0.0676, 0.6764], ["O", "4f", 0.3294, 0.0675, 0.1865]], "relaxed_in": "r²SCAN+U (U = 2.5 eV on Fe)", "starting_structure": "a calculated one from the Alexandria database"}, "ground_state": {"method": "r²SCAN+U", "program": "dft", "energy_above_hull_meV_per_atom": 101, "magnetic_order": "antiferromagnetic"}, "notes_on_the_results": {"notes": ["Two bands of one spin meet at the valence top, to within 5 meV.", "The magnetic cell is twice as large as the crystal's primitive cell. That folds the bands, so the next band can be the same one, brought from another wavevector."], "on_the_method": {"known_error": "We have no test on magnets or on bands as narrow as its electrons' and holes', whose masses depend strongly on the functional and the U, and whose real carriers often hop as small polarons."}}, "run_times": {"this_property": ["r²SCAN+U single point with band energies, 5 runs (40 atoms, 96 k-points, spin-polarised): from 35 s (bands at 44 k-points) to 3.3 min (bands at 320 k-points) on 16 vCPUs (AMD EPYC), summing to 8.9 min.", "BoltzTraP2, band interpolation and Boltzmann transport (40 atoms, 20 bands, 352 irreducible k-points): 6 s on 4 vCPUs (AMD EPYC).", "Together these used 2.4 vCPU-hours."]}}